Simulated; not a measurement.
{"formula": "CsCN5", "space_group": "P2_1/c", "property": "Bader charges", "method": {"name": "r²SCAN, with Bader's analysis of the density", "program": "our DFT code", "known_error": "In our tests on over 100 crystals, our DFT code's and VASP's mean charges of an element differed by 0.01 e in the median, and by about 0.3 e at most, in perchlorates, where our DFT code's match a calculation with all the electrons."}, "notes": ["Sites are numbered by element in the order of the structure's list, and are given only where an element's atoms differ by 0.05 e or more.", "A Bader charge is not an oxidation state: in a salt it's usually smaller, and in an alloy it also counts how the atoms share the space.", "Our own script averages the atoms' charges, and gives any maximum of the density on a bond between two like atoms of a non-metal or metalloid to those atoms.", "The remaining notes are on the crystal's structure and ground state.", "The gap in r²SCAN is typically 20 to 30% too narrow, by our tests."], "structure": {"cell": {"a": 4.438, "b": 8.737, "c": 11.881, "beta": 93.81}, "sites": [["Cs", "4e", 0.0886, 0.0276, 0.1909], ["C", "4e", 0.2729, 0.6432, 0.0158], ["N", "4e", 0.0575, 0.5455, 0.9661], ["N", "4e", 0.3803, 0.6496, 0.1242], ["N", "4e", 0.3971, 0.1823, 0.9769], ["N", "4e", 0.4075, 0.7466, 0.952], ["N", "4e", 0.413, 0.2405, 0.8739]], "relaxed_in": "r²SCAN", "starting_structure": "a measured one from the Crystallography Open Database"}, "values": {"mean_charges_e": {"Cs": 0.9, "C": 1.44, "N": -0.47}, "charges_of_unlike_sites_e": {"N1": -0.53, "N2": -0.71, "N3": -0.19, "N4": -0.71, "N5": -0.2}, "mean_basin_volumes_Å3": {"Cs": 37.6, "C": 5.6, "N": 14.2}}, "ground_state": {"method": "r²SCAN", "program": "our DFT code", "energy_above_hull_meV_per_atom": 244, "magnetic_order": "none"}, "run_times": {"this_property": ["Our DFT code, r²SCAN single point with Bader charges (28 atoms, 84 k-points): 14 s on 16 vCPUs (AMD EPYC)."]}}